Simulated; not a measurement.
{"formula": "Cu2ZnGaTe4", "space_group": "I-42m", "property": "relaxed structure and formation energy", "method": {"name": "r²SCAN+rVV10", "program": "dft"}, "notes": ["A learned potential took the relaxation's first steps, and DFT finished it. No distortion of lower symmetry was looked for, except any that an order of spins or orbitals brings, so the crystal may be unstable against one.", "The values with spin–orbit coupling rest on a further run, with no atom moved. All the others leave it out.", "The hull is built from a list of measured and predicted phases of these elements, in the same method. Most of those were relaxed by a learned potential and then loosely by DFT, which in a few left the potential's cell as it was.", "In our tests the cohesive energies of 22 transition metals missed by 0.4 eV per atom on average, and a compound carries its elements' errors in proportion.", "The states at the Fermi level are averaged over about 0.1 eV.", "The formation energy is relative to fcc Cu, hcp Zn, α-Ga and trigonal Te.", "Our list of phases has no other structure of this formula, so none was compared."], "structure": {"cell": {"a": 5.938, "c": 12.036}, "sites": [["Cu", "4d", 0, 0.5, 0.25], ["Zn", "2a", 0, 0, 0], ["Ga", "2b", 0, 0, 0.5], ["Te", "8i", 0.2497, 0.2497, 0.131]], "relaxed_in": "r²SCAN+rVV10", "before_relaxation": {"source": "a calculated one from the Alexandria database", "space_group": "I-42m", "cell": {"a": 6.027, "c": 12.241}, "sites": [["Cu", "4d", 0, 0.5, 0.25], ["Zn", "2a", 0, 0, 0], ["Ga", "2b", 0, 0, 0.5], ["Te", "8i", 0.2497, 0.2497, 0.1314]]}}, "values": {"formation_energy_eV_per_atom": -0.3, "energy_above_hull_meV_per_atom": 13, "cohesive_energy_eV_per_atom": 3.17, "band_gap_eV": 0.0, "states_at_fermi_level_per_eV_per_atom": 0.45, "unenhanced_sommerfeld_coefficient_mJ_per_K2_per_mol_of_atoms": 1.06, "density_g_per_cm3": 6.05, "volume_Å3_per_atom": 26.53, "magnetic_order": "none", "formation_energy_with_spin_orbit_eV_per_atom": -0.294, "band_gap_with_spin_orbit_eV": 0.0, "states_at_fermi_level_with_spin_orbit_per_eV_per_atom": 0.43, "dimensions_of_bonding": 3, "is_polar": false, "nearest_neighbours_Å": {"Cu–Te": 2.54, "Zn–Te": 2.62, "Ga–Te": 2.63}, "neighbours": {"Cu": "4 Te at 2.54 Å [CuTe₄ tetrahedron]", "Zn": "4 Te at 2.62 Å [ZnTe₄ tetrahedron]", "Ga": "4 Te at 2.63 Å [GaTe₄ tetrahedron]", "Te": "2 Cu at 2.54 Å, 1 Zn at 2.62 Å and 1 Ga at 2.63 Å"}, "lowest_mixture_of_other_formulas": [{"formula": "Cu2GaTe3", "space_group": "Cc", "share_of_atoms": 0.75, "formation_energy_eV_per_atom": -0.239, "structure_is_from": "Alexandria"}, {"formula": "ZnTe", "space_group": "F-43m", "share_of_atoms": 0.25, "formation_energy_eV_per_atom": -0.534, "structure_is_from": "the Materials Project"}], "energy_above_that_mixture_meV_per_atom": 13}, "notes_on_the_results": {"notes": ["Through its 4 Te, Cu shares corners with 4 Cu (Cu–Te–Cu 111°), 4 Zn and 4 Ga. Through its 4 Te, Zn shares corners with 8 Cu and 4 Ga. Through its 4 Te, Ga shares corners with 8 Cu and 4 Zn.", "No lower state came from starting with parallel or opposed spins."], "on_the_method": {"known_error": "On compounds with a large volume per atom in our tests, it missed measured formation enthalpies by 0.06 eV per atom and volumes by 1.7% on average. Its competing phases and elements may have used any of our builds. Put on one zero, their energies agreed within 0.13 meV per atom in nine of ten, but about one magnetic run in fifty ended in another state."}}, "run_times": {"relaxation_and_ground_state": ["The learned potential PET-MAD, first guess at the structure, which DFT may not use (8 atoms): 16 s on 4 vCPUs (AMD EPYC).", "r²SCAN+rVV10 single point, 8 runs (8 atoms): from 9 s (147 k-points, light settings) to 20 s (392 k-points) on 4 vCPUs (AMD EPYC), summing to 2.0 min.", "r²SCAN+rVV10 single point, 4 runs (16 atoms, 72 k-points, spin-polarised, light settings): 9 to 12 s each on 16 vCPUs (AMD EPYC), summing to 43 s.", "r²SCAN+rVV10 relaxation (8 atoms, 200 k-points, 5 steps): 10 s on 16 vCPUs (AMD EPYC).", "r²SCAN+rVV10 single point with band energies (8 atoms, 200 k-points, bands at 112 k-points): 20 s on 16 vCPUs (AMD EPYC).", "r²SCAN+rVV10 single point with density of states (8 atoms, 5×5×5 k-mesh, 10×10×10 k-mesh for the density of states): 10 s on 16 vCPUs (AMD EPYC).", "r²SCAN+rVV10+SOC single point with density of states (8 atoms, 5×5×5 k-mesh, 10×10×10 k-mesh for the density of states): 29 s on 16 vCPUs (AMD EPYC).", "Together these used 39 vCPU-minutes."]}}